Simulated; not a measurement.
{"formula": "SrY2O4", "space_group": "Pnma", "property": "self-trapping of a carrier as a small polaron", "of": {"carrier": "electron"}, "method": {"name": "r²SCAN supercell at one k-point, searched from several distortions in PBEsol, with the carrier's self-interaction avoided by taking its energy from an orbital of the distorted, neutral cell and its forces from a run with a twentieth of it, and corrected for the cell's size", "program": "VASP 6.6.1, with our DFT code for the permittivities, and pydefect 0.10.1 for the correction", "known_error": "In 34 cases in oxides and halides, of which only three were free holes, it agreed with measurement on whether a carrier traps itself."}, "notes": ["The remaining notes are on the crystal's structure and ground state.", "The gap in r²SCAN is typically 20 to 30% too narrow, by our tests."], "caution": "Some of these results are doubtful; see the notes after them.", "structure": {"cell": {"a": 10.072, "b": 3.409, "c": 11.92}, "sites": [["Sr", "4c", 0.2472, 0.25, 0.1496], ["Y", "4c", 0.0769, 0.25, 0.3879], ["Y", "4c", 0.0771, 0.25, 0.8895], ["O", "4c", 0.075, 0.25, 0.5773], ["O", "4c", 0.2886, 0.25, 0.8249], ["O", "4c", 0.3742, 0.25, 0.5199], ["O", "4c", 0.4853, 0.25, 0.2839]], "relaxed_in": "r²SCAN", "starting_structure": "a measured one from the Crystallography Open Database"}, "values": {"trapping_energy_eV": null}, "ground_state": {"method": "r²SCAN", "program": "our DFT code", "energy_above_hull_meV_per_atom": 0, "magnetic_order": "none"}, "notes_on_the_results": {"notes": ["The supercell has 84 atoms, and its images lie 10.1 Å apart. In that cell, at one mean-value k-point, away from Γ, VASP relaxed four starting distortions with PBEsol, and then with r²SCAN the lowest that stayed localised and the likeliest that didn't. In r²SCAN, at that k-point, the undistorted cell's lowest empty orbital is 60% on Y, 28% on Sr and 12% on O, counting only what lies within spheres about the atoms, which would miss much of it if it is s-like. The electron's level is the energy of the lowest empty orbital of the distorted, neutral cell.", "The numbers below aren't settled, and the electron may not be trapped at all, since it is spread over many atoms, and bound only by the correction for the cell's size.", "A localised electron gains only 0.01 eV over a free one at the conduction-band bottom, which is too little to tell whether it traps itself. Its level lies 0.98 eV below that edge, and the distortion costs 0.97 eV of that.", "24% of its orbital is on one Y, with 23% on another Y and 9% on one Sr nearby. The first Y's 6 bonds to O, of 2.24 to 2.33 Å, lengthen by between 0.01 and 0.09 Å.", "These energies already include pydefect's correction for the cell's small size, mostly for the ions' polarisation beyond it. It lowers the electron's energy by 0.35 eV and deepens its level by 0.70 eV, but those parts depend on the supercell, and only the totals belong to the crystal. The correction uses a high-frequency permittivity of 3.8 to 3.9 by axis, and a static permittivity of 17 to 22 by axis.", "Hopping barrier: not settled, since hops are searched for in PBEsol, which doesn't hold the electron in this state."]}, "run_times": {"this_property": ["Our DFT code, r²SCAN single point (28 atoms, 24 k-points): 5 s on 16 vCPUs (AMD EPYC).", "Our DFT code, r²SCAN DFPT Γ-point phonons, permittivity and Born charges with their ground state (28 atoms, 24 k-points, further k-points of its own for the field's response): 80 s on 16 vCPUs (AMD EPYC).", "pydefect, finite-size charge corrections, 3 runs: 5 to 9 s each on 4 vCPUs (AMD EPYC), summing to 22 s."]}}